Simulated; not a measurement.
{"formula": "Nb3Si", "space_group": "Pm-3n", "property": "surface energy and work function", "of": {"face": "(2 1 1)", "termination": "Nb, with NbSi at 0.52 Å beneath it as cut"}, "method": {"name": "r²SCAN on a slab", "program": "dft", "known_error": "In our r²SCAN tests, work functions were 0.2 eV too low on average and up to 0.7 (37 faces of 16 crystals), and five elements' mean surface energies within 21% of measurement; compounds' are untested."}, "notes": ["The surface stress is rough: in our test on one face of a metal, it went from 0.8 to 1.9 N/m with the mesh and the thickness.", "The cut breaks 31.4 Nb–Nb (2.55 to 3.12 Å) and 25.1 Nb–Si (2.85 Å) bonds per nm², for the two new faces together.", "The slab is bare and stoichiometric. A learned potential (PET-OMat) chose its cut and starting positions, from which r²SCAN relaxed it. A reconstruction may have been missed, and no other thickness was tried.", "The remaining notes are on the crystal's structure and ground state.", "A real form can lie above another if it is made at high pressure or temperature. DFT can also misrank two forms, as r²SCAN puts rutile above anatase, and hcp Co above bcc."], "caution": "The crystal's structure or ground state is in some doubt; see the notes after the results.", "structure": {"cell": {"a": 5.098}, "sites": [["Nb", "6c", 0.25, 0, 0.5], ["Si", "2a", 0, 0, 0]], "relaxed_in": "r²SCAN", "starting_structure": "a calculated one from the Materials Project", "slab": {"atoms": 40, "thickness_A": 10.4, "surface_cell": {"a": 7.21, "b": 8.83, "gamma": 90.0}}}, "values": {"surface_energy_J_per_m2": 2.11, "work_function_eV": 3.78, "tensile_surface_stress_averaged_over_directions_N_per_m": 1.9, "outer_atoms_move_out_from_slab_middle_A": {"Nb": -0.21}}, "ground_state": {"method": "r²SCAN", "program": "dft", "energy_above_hull_meV_per_atom": 84, "magnetic_order": "none"}, "notes_on_the_results": {"notes": ["The remaining notes are on the crystal's structure and ground state.", "Another structure of this formula, a measured one (COD 2106741) in space group P4_2/n, lies 74 meV per atom below the crystal."]}, "run_times": {"this_property": ["The learned potential PET-OMat, first guess at the structure, which DFT may not use (8 atoms): 10 s on 4 vCPUs (AMD EPYC).", "The learned potential PET-OMat, screening and relaxations of candidate slabs, 3 runs (at most 112 atoms): from 40 s (1 face) to 73 s (8 faces) on 16 vCPUs (AMD EPYC), summing to 2.7 min.", "r²SCAN relaxation in a fixed cell, 3 runs (cell with vacuum): from 24 s (40 atoms, 25 k-points, 7 steps) to 1.8 min (48 atoms, 24 k-points, 5 steps) on 16 vCPUs (AMD EPYC), summing to 2.7 min.", "r²SCAN relaxation in a fixed cell (24 atoms, 64 k-points, cell with vacuum, 6 steps): 2.1 min on 4 vCPUs (Intel Xeon 6975P-C).", "r²SCAN relaxation in a fixed cell, 2 runs (cell with vacuum): 4 s (24 atoms, 40 k-points, 5 steps) and 7 s (48 atoms, 32 k-points, 8 steps) on one H100 GPU.", "r²SCAN single point, 7 runs: from 24 s (8 atoms, 1,573 k-points) to 89 s (8 atoms, 1,792 k-points) on 4 vCPUs, summing to 7.5 min.", "r²SCAN single point, 5 runs: from 16 s (16 atoms, 832 k-points) to 1.9 min (48 atoms, 44 k-points, cell with vacuum) on 16 vCPUs, summing to 5.1 min.", "Together these used 3.4 vCPU-hours and 11 s of an H100.", "These runs were for 6 cuts of its faces together."]}}